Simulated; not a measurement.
{"conductor": "TiSi2 (C54)", "space_group": "Fddd (70)", "shape": "a free-standing wire along [001]", "atoms_in_the_bare_cut's_repeat": "Ti5Si10", "nominal_diameter_nm_at_r²SCAN's_lattice": 0.56, "series": ["The wires of TiSi2 (C54) along [001]"], "about": "The ballistic conductance counts the channels that are open along the current, with the atoms at rest. It's the most that this perfect periodic structure could pass, with ideal contacts, and isn't a resistivity: a real line conducts far less once it's longer than a mean free path, and roughness can scatter its surface's states most.", "method": "Plane-wave PAW DFT in VASP, in r²SCAN, PBEsol and RPBE, at 450 eV, with the datasets Si and Ti_pv, about 11 Å of vacuum and no dipole correction. The structure is r²SCAN's, and in PBEsol and RPBE it's scaled evenly to that method's own bulk volume, without being relaxed again. The self-consistent run, which gives the work function, has a Gaussian smearing of 0.06 eV, and k-points that span 60 Å or more. In its fixed potential we took the bands and their slopes at 24 k-points in r²SCAN, on a mesh that is 3 times as fine near the Fermi level. Our own script then continued each level linearly across its cell of that mesh, found the chemical potential at 300 K, and averaged the number of open channels over the electrons' energies. The bulk's values are calculated likewise, along the same direction. The nominal diameter and cross-section are those of a cylinder that holds the conductor's atoms at the bulk's mean volume for an atom. The excess energy is at 0 K, over as much of the bulk crystal as its atoms make. 1 fΩ m² is 10⁻¹⁵ Ω m², and one quantum is 77.5 µS.", "structure_found_by": "Of the round cuts of about this diameter through the crystal, we took the one that breaks the fewest bonds for its girth and keeps near the formula, by a count of bonds and not by DFT. It keeps r²SCAN's bulk lattice along its axis, in the shortest repeat. PBEsol relaxed all its atoms, both as cut and from a shaken start with no symmetry. The shaken one ended no lower, to within 6 meV, so r²SCAN then relaxed the other. Longer repeats and other packings weren't searched, so it needn't be the lowest form, and a real wire might reconstruct or break up. r²SCAN's relaxation has 0.1 eV of smearing, and k-points that span 40 Å or more. With those it also tried a start with parallel moments and one with mixed signs. The cell is 0.067 eV lower with moments, so it was relaxed again with them, and the other methods start from those. Each method's final run also started from larger moments, whose state is taken, with no further relaxation, if it's over 3 meV lower. r²SCAN was also searched again with its final run's settings, from parallel and mixed moments, and the lowest settled state is taken if it's over 3 meV lower, in that method alone and with no further relaxation. Another magnetic order may be lower still.", "tests": "Our sums gave free electrons' exact conductance within 1% in one, two and three dimensions, but they can miscount at a node or a small gap, usually upwards, unless the mesh there is very fine. Several metals' bulk conductances are within about 1% of those that a second code, our DFT code, gave by another method, and CoSi's and CuAl2's within 3%. A finer mesh moved most tested bulks' by at most about 1%. In six wires, of Cu, Ru, Mo, NiAl, CoSi and NbAs, a cutoff of 600 eV, 5 Å more vacuum or denser k-points in the self-consistent run moved r²SCAN's conductance by at most 1.3%, its excess energy by 0.2% and its work function by 0.09 eV (2%). Two other settings matter more. ", "lab_check": "The conductance hasn't been checked against measurements. The work functions missed our check, on 24 clean faces of ten elements, in films of 1.5 nm or more, against Derry, Kern and Worth's recommended values (as arXiv:1902.07811 quotes them). On average r²SCAN's were 0.28 eV (5.9%) off, PBEsol's 0.20 eV (4.2%) and RPBE's 0.41 eV (8.7%), mostly too low, where our mark was 5%. Their changes between faces were 38 to 43% off, against a mark of 35%, though about 89% had the right sign.", "doubts": ["Some of these results are doubtful; see the notes after them."], "results": {"r²SCAN": {"ballistic_conductance_along": {"[001]": {"in_quanta_of_2e2_over_h": 0.0258, "per_area_of_the_cross_section_per_fOhm_m2": 0.0081, "the_bulk's_per_fOhm_m2": 0.535, "over_the_bulk's": 0.0152, "quanta_with_the_chemical_potential_shifted_by_eV": {"-0.2": 0.51, "-0.1": 0.317, "+0.1": 0.243, "+0.2": 0.347}, "conductivity_over_the_bulk's_if_all_states_had_one_lifetime": 0.0027}}, "gap_eV": 0.2, "density_of_states_at_the_chemical_potential_per_eV_and_atom_of_the_conductor": 0.0263, "the_bulk's_density_of_states": 0.356, "work_function_eV": 4.23, "excess_energy_eV_per_atom": 1.063, "excess_energy_per_nominal_surface_J_m2": 1.7, "moments_in_the_atoms'_spheres_muB": {"least": -0.28, "most": 0.52, "sum": 0.02}}, "PBEsol": {"lengths_scaled_by": 0.9958, "ballistic_conductance_along": {"[001]": {"in_quanta_of_2e2_over_h": 0.858, "per_area_of_the_cross_section_per_fOhm_m2": 0.273, "the_bulk's_per_fOhm_m2": 0.539, "over_the_bulk's": 0.506, "quanta_with_the_chemical_potential_shifted_by_eV": {"-0.2": 0.861, "-0.1": 0.587, "+0.1": 0.698, "+0.2": 0.591}, "percent_in_the_up_spin": 47, "conductivity_over_the_bulk's_if_all_states_had_one_lifetime": 0.15}}, "density_of_states_at_the_chemical_potential_per_eV_and_atom_of_the_conductor": 0.517, "the_bulk's_density_of_states": 0.38, "work_function_eV": 4.25, "excess_energy_eV_per_atom": 1.203, "excess_energy_per_nominal_surface_J_m2": 1.95, "moments_in_the_atoms'_spheres_muB": {"least": -0.04, "most": 0.27, "sum": 0.31}}, "RPBE": {"lengths_scaled_by": 1.0101, "ballistic_conductance_along": {"[001]": {"in_quanta_of_2e2_over_h": 0.338, "per_area_of_the_cross_section_per_fOhm_m2": 0.104, "the_bulk's_per_fOhm_m2": 0.528, "over_the_bulk's": 0.197, "quanta_with_the_chemical_potential_shifted_by_eV": {"-0.2": 0.708, "-0.1": 0.497, "+0.1": 0.444, "+0.2": 0.606}, "percent_in_the_up_spin": 36, "conductivity_over_the_bulk's_if_all_states_had_one_lifetime": 0.0422}}, "gap_eV": 0.05, "density_of_states_at_the_chemical_potential_per_eV_and_atom_of_the_conductor": 0.31, "the_bulk's_density_of_states": 0.397, "work_function_eV": 4.11, "excess_energy_eV_per_atom": 0.936, "excess_energy_per_nominal_surface_J_m2": 1.47, "moments_in_the_atoms'_spheres_muB": {"least": -0.12, "most": 0.3, "sum": 0.11}}}, "agreement_on_the_conductance_per_area": {"[001]": {"range_across_methods_as_percent_of_their_mean": 206, "it_is": "below the bulk's in every method"}}, "inside_the_wire": {"about": "In r²SCAN.", "a_bond_joins_atoms_of_the_ideal_cut_within_A": 3.06, "percent_of_the_bulk's_bonds_lost": 48, "mean_change_in_a_bond's_length_percent": 2.6, "widest_distance_across_between_nuclei_A": 4.7, "percent_of_atoms_that_lost_a_bond": 100}, "structure_in_r²SCAN": {"repeat_A": [[8.5245, 0.0, 0.0]], "currents'_directions": {"[001]": [1.0, 0.0, 0.0]}, "atoms_A": [["Si", 6.177, 5.172, 8.038], ["Ti", 4.331, 3.215, 7.108], ["Si", 1.822, 2.913, 8.074], ["Si", -0.611, 5.932, 6.493], ["Ti", 0.213, 4.791, 8.732], ["Ti", 1.866, 5.324, 6.725], ["Si", -0.075, 3.539, 6.419], ["Si", 4.232, 6.007, 7.038], ["Si", 2.146, 2.858, 5.64], ["Si", 6.579, 2.144, 6.061], ["Si", 4.862, 3.557, 9.621], ["Ti", 6.938, 2.783, 8.44], ["Si", 3.588, 4.684, 5.013], ["Ti", 6.056, 4.504, 5.475], ["Si", 3.021, 4.828, 8.943]], "their_moments_muB": [0.01, -0.15, -0.01, -0.01, 0.53, -0.04, 0.0, 0.0, 0.0, 0.01, -0.03, -0.01, 0.01, -0.27, 0.01]}, "notes_on_the_results": {"doubts": ["An atom moved by 1.6 Å from the ideal cut, so this has partly rebuilt itself, and may no longer have the named faces or the crystal's packing.", "It has moments in r²SCAN, unlike the bulk in these runs. r²SCAN tends to overestimate a metal's moments, so they may be too large or spurious.", "In r²SCAN and RPBE it has a gap, so only thermal carriers conduct, and their number is very unsure, as these functionals usually underestimate gaps. The work function is then counted from within that gap."]}, "run_times": ["r²SCAN relaxation of a bulk crystal, in VASP, 2 runs (6 atoms): 101 to 345 s each on 16 vCPUs (AMD EPYC).", "r²SCAN bands of a bulk crystal, in VASP (6 atoms): 865 s on 32 vCPUs (AMD EPYC).", "PBEsol relaxation of a bulk crystal, in VASP, 2 runs (6 atoms): 52 to 232 s each on 16 vCPUs (AMD EPYC).", "PBEsol bands of a bulk crystal, in VASP (6 atoms): 338 s on 32 vCPUs (Intel Xeon).", "RPBE relaxation of a bulk crystal, in VASP, 2 runs (6 atoms): 48 to 154 s each on 16 vCPUs (AMD EPYC).", "RPBE bands of a bulk crystal, in VASP (6 atoms): 447 s on 32 vCPUs (AMD EPYC).", "PBEsol relaxation of a wire, in VASP, which ended unfinished, 4 runs (15 atoms): 392 to 716 s each on 32 vCPUs (AMD EPYC).", "PBEsol relaxation of a wire, in VASP, 2 runs (15 atoms): 152 to 164 s each on 32 vCPUs (AMD EPYC).", "r²SCAN relaxation of a wire, in VASP, 2 runs (15 atoms): 310 to 707 s each on 32 vCPUs (AMD EPYC).", "r²SCAN single point of a wire, in VASP, 5 runs (15 atoms): 326 to 755 s each on 32 vCPUs (AMD EPYC, Intel Xeon).", "r²SCAN relaxation of a wire, in VASP, which ended unfinished (15 atoms): 363 s on 32 vCPUs (AMD EPYC).", "r²SCAN bands of a wire, in VASP (15 atoms): 851 s on 32 vCPUs (Intel Xeon).", "r²SCAN single point of a bulk crystal, in VASP (6 atoms): 246 s on 16 vCPUs (AMD EPYC).", "PBEsol bands of a wire, in VASP (15 atoms): 576 s on 32 vCPUs (AMD EPYC).", "PBEsol single point of a wire, in VASP (15 atoms): 97 s on 32 vCPUs (AMD EPYC).", "PBEsol single point of a bulk crystal, in VASP (6 atoms): 88 s on 16 vCPUs (Intel Xeon).", "RPBE bands of a wire, in VASP (15 atoms): 598 s on 32 vCPUs (AMD EPYC).", "RPBE single point of a wire, in VASP (15 atoms): 93 s on 32 vCPUs (Intel Xeon).", "RPBE single point of a bulk crystal, in VASP (6 atoms): 115 s on 16 vCPUs (AMD EPYC)."]}